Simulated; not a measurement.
{"series": "Core levels after a step on bare Cu(111): a precursor of Al dissociates at its bond to Me", "what_changes": "the rest of the precursor", "about": "These values are gathered from the members' own records, and the series may have further members that aren't given here. A pair of members is compared in the methods that have both. The methods disagree on it if two put it in opposite orders, each by more than any stated margin, and it's otherwise too close to tell if one is within that margin. Signs are counted likewise. A percentage is null where the mean size is within the margin. Agreement between methods doesn't show that they're right.", "quantities": [{"quantity": "Al 2p3/2 binding energy from the Fermi level, in eV", "methods_and_checks": ["Plane-wave PAW DFT in VASP 6.6.1, as the difference of total energies with and without a core hole, corrected on a surface for the hole's periodic images. Each functional takes the same structure, which r²SCAN+rVV10 in our DFT code relaxed, mostly from a learned potential's proposal. Each element's binding energies are tied to one measured line, so the functionals' agreement on their size shows little, and it's their changes between members that test them. The runs have a frozen core, and on our test molecules r²SCAN's 2p shifts of Al, Si, P and S were on average 6 to 7% larger than all-electron PySCF's, by up to 0.6 eV, and some metals' were off by as large a share or more. A small shift whose initial- and final-state parts nearly cancel can be off by a larger one. A member with unlike atoms of an element gives the sort that its note names. Unless the quantity names an element, that atom can be of another element from one member to the next, as the one that binds comes first. Outside metals each face has its own zero, its vacuum level, so a change of binding energy between faces includes that of their potentials, and spectra wouldn't show it as it stands. Members can differ in their site and coverage, and their own records have the known errors."], "members": [{"member": "AlMe₂(OiPr) monomer", "note": "2p3/2 of Al in C4H10AlO, bonded to O and C, and to 3 Cu of the surface; its sort is unchecked against measurements", "r²SCAN": 72.84, "RPBE": 72.89, "PBEsol": 72.87}, {"member": "AlMe₃ monomer", "note": "2p3/2 of Al in C2H6Al, bonded to 2 C, and to 3 Cu of the surface; its sort is unchecked against measurements", "r²SCAN": 72.34, "RPBE": 72.41, "PBEsol": 72.41}], "agreement": {"margin": 0.1, "all methods": {"on_each_member's_sign": {"agree": 2, "disagree": 0}, "on_each_pair's_order": {"agree": 1, "disagree": 0}}, "RPBE against r²SCAN": {"on_each_member's_sign": {"agree": 2, "disagree": 0}, "on_each_pair's_order": {"agree": 1, "disagree": 0}, "mean_difference": 0.06, "mean_absolute_difference_as_percent_of_the_mean_size": 0.1, "mean_absolute_difference_in_changes_between_members_as_percent_of_their_mean_size": 4.0}, "PBEsol against r²SCAN": {"on_each_member's_sign": {"agree": 2, "disagree": 0}, "on_each_pair's_order": {"agree": 1, "disagree": 0}, "mean_difference": 0.05, "mean_absolute_difference_as_percent_of_the_mean_size": 0.1, "mean_absolute_difference_in_changes_between_members_as_percent_of_their_mean_size": 8.0}}}, {"quantity": "C 1s binding energy from the Fermi level, in eV", "methods_and_checks": ["Plane-wave PAW DFT in VASP 6.6.1, as the difference of total energies with and without a core hole, corrected on a surface for the hole's periodic images. Each functional takes the same structure, which r²SCAN+rVV10 in our DFT code relaxed, mostly from a learned potential's proposal. Each element's binding energies are tied to one measured line, so the functionals' agreement on their size shows little, and it's their changes between members that test them. The runs have a frozen core, and on our test molecules r²SCAN's 2p shifts of Al, Si, P and S were on average 6 to 7% larger than all-electron PySCF's, by up to 0.6 eV, and some metals' were off by as large a share or more. A small shift whose initial- and final-state parts nearly cancel can be off by a larger one. A member with unlike atoms of an element gives the sort that its note names. Unless the quantity names an element, that atom can be of another element from one member to the next, as the one that binds comes first. Outside metals each face has its own zero, its vacuum level, so a change of binding energy between faces includes that of their potentials, and spectra wouldn't show it as it stands. Members can differ in their site and coverage, and their own records have the known errors."], "members": [{"member": "AlMe₂(OiPr) monomer", "note": "1s of C in CH3, bonded to 3 H, and to 3 Cu of the surface; its sort is unchecked against measurements", "r²SCAN": 283.67, "RPBE": 283.77, "PBEsol": 283.81}, {"member": "AlMe₃ monomer", "note": "1s of C in CH3, bonded to 3 H, and to 3 Cu of the surface; its sort is unchecked against measurements", "r²SCAN": 283.6, "RPBE": 283.7, "PBEsol": 283.75}], "agreement": {"margin": 0.1, "all methods": {"on_each_member's_sign": {"agree": 2, "disagree": 0}, "on_each_pair's_order": {"agree": 0, "disagree": 0, "too_close_to_tell": 1}}, "RPBE against r²SCAN": {"on_each_member's_sign": {"agree": 2, "disagree": 0}, "on_each_pair's_order": {"agree": 0, "disagree": 0, "too_close_to_tell": 1}, "mean_difference": 0.1, "mean_absolute_difference_as_percent_of_the_mean_size": 0.0, "mean_absolute_difference_in_changes_between_members_as_percent_of_their_mean_size": null}, "PBEsol against r²SCAN": {"on_each_member's_sign": {"agree": 2, "disagree": 0}, "on_each_pair's_order": {"agree": 0, "disagree": 0, "too_close_to_tell": 1}, "mean_difference": 0.145, "mean_absolute_difference_as_percent_of_the_mean_size": 0.1, "mean_absolute_difference_in_changes_between_members_as_percent_of_their_mean_size": null}}}, {"quantity": "shift from the substrate's own line, of a surface atom that the species has changed, in eV", "methods_and_checks": ["Plane-wave PAW DFT in VASP 6.6.1, as the difference of total energies with and without a core hole, corrected on a surface for the hole's periodic images. Each functional takes the same structure, which r²SCAN+rVV10 in our DFT code relaxed, mostly from a learned potential's proposal. Each element's binding energies are tied to one measured line, so the functionals' agreement on their size shows little, and it's their changes between members that test them. The runs have a frozen core, and on our test molecules r²SCAN's 2p shifts of Al, Si, P and S were on average 6 to 7% larger than all-electron PySCF's, by up to 0.6 eV, and some metals' were off by as large a share or more. A small shift whose initial- and final-state parts nearly cancel can be off by a larger one. A member with unlike atoms of an element gives the sort that its note names. Unless the quantity names an element, that atom can be of another element from one member to the next, as the one that binds comes first. Outside metals each face has its own zero, its vacuum level, so a change of binding energy between faces includes that of their potentials, and spectra wouldn't show it as it stands. Members can differ in their site and coverage, and their own records have the known errors."], "members": [{"member": "AlMe₂(OiPr) monomer", "note": "2p3/2 of surface Cu bonded to 9 Cu, and to O of the species; its sort is unchecked against measurements", "r²SCAN": -0.4, "RPBE": -0.41, "PBEsol": -0.4}, {"member": "AlMe₃ monomer", "note": "2p3/2 of surface Cu bonded to 9 Cu, and to C of the species; its sort is unchecked against measurements", "r²SCAN": -0.18, "RPBE": -0.17, "PBEsol": -0.17}], "agreement": {"margin": 0.1, "all methods": {"on_each_member's_sign": {"agree": 2, "disagree": 0}, "on_each_pair's_order": {"agree": 1, "disagree": 0}}, "RPBE against r²SCAN": {"on_each_member's_sign": {"agree": 2, "disagree": 0}, "on_each_pair's_order": {"agree": 1, "disagree": 0}, "mean_difference": 0.0, "mean_absolute_difference_as_percent_of_the_mean_size": 3.4, "mean_absolute_difference_in_changes_between_members_as_percent_of_their_mean_size": 9.1}, "PBEsol against r²SCAN": {"on_each_member's_sign": {"agree": 2, "disagree": 0}, "on_each_pair's_order": {"agree": 1, "disagree": 0}, "mean_difference": 0.005, "mean_absolute_difference_as_percent_of_the_mean_size": 1.7, "mean_absolute_difference_in_changes_between_members_as_percent_of_their_mean_size": 4.5}}}]}